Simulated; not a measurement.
{"formula": "La(H2PO2)3", "space_group": "P-1", "property": "Seebeck coefficient against doping and temperature", "of": {"carriers": "electrons"}, "method": {"name": "Boltzmann equation at a constant relaxation time, on HSE06's bands with spin–orbit coupling", "program": "The DFT code and BoltzTraP2 26.3.1", "known_error": "In our only tests with gaps over 1 eV in r²SCAN, on three oxides and TiCoSb, whose gaps reach 2.2 eV, it fell short of all 14 measured coefficients, typically by a third. Our tests had bands that were fitted to HSE06's levels at fewer k-points. Our checks add no k-points between the lines that a note describes, so a value can occasionally be off by several times what they show, above all where many bands cross near an edge, as in a supercell."}, "notes": ["Each mass is that of one parabolic band with as many electrons and the same conductivity or Seebeck coefficient.", "The values without an axis are for grains of all orientations side by side. In so low a symmetry the axes are the conductivity's principal ones, which are found anew at each doping and temperature.", "While one sign of carrier conducts, the coefficient depends on how the relaxation time changes with energy, and not on its length. The second set of values has scattering in proportion to the density of states, which in doped crystals missed measurements by more, nearly always falling short, and sometimes had the wrong sign.", "The highest power factor is sought among the dopings of 10¹⁷ to 10²¹ per cm³ that give the coefficient the carriers' own sign, and leave the Fermi level within 0.5 eV of the gap.", "Doping only moves the Fermi level in the static crystal's bands, which is crude at 10²¹ per cm³. Phonon drag and polarons are left out, and whether the crystal can be so doped or so heated isn't calculated.", "The remaining notes are on the crystal's structure and ground state.", "The gap in r²SCAN is typically 20 to 30% too narrow, by our tests."], "structure": {"cell": {"a": 6.783, "b": 7.097, "c": 8.862, "alpha": 82.21, "beta": 74.59, "gamma": 71.83}, "sites": [["La", "2i", 0.2288, 0.4203, 0.1441], ["H", "2i", 0.1241, 0.8469, 0.6756], ["H", "2i", 0.1551, 0.9366, 0.8975], ["H", "2i", 0.2927, 0.8232, 0.3349], ["H", "2i", 0.2966, 0.4121, 0.5577], ["H", "2i", 0.3334, 0.0917, 0.5604], ["H", "2i", 0.399, 0.1401, 0.8107], ["P", "2i", 0.1784, 0.2785, 0.5628], ["P", "2i", 0.2204, 0.7756, 0.802], ["P", "2i", 0.3969, 0.8624, 0.1792], ["O", "2i", 0.0166, 0.2873, 0.7191], ["O", "2i", 0.0951, 0.3086, 0.4165], ["O", "2i", 0.1245, 0.612, 0.893], ["O", "2i", 0.2814, 0.0651, 0.1198], ["O", "2i", 0.4271, 0.6875, 0.0834], ["O", "2i", 0.4601, 0.7159, 0.7403]], "relaxed_in": "r²SCAN", "starting_structure": "a measured one from the Crystallography Open Database"}, "values": {"net_doping_per_cm3": [1e+18, 1e+19, 1e+20, 1e+21], "seebeck_coefficient_microvolt_per_K": {"300 K": [-685, -487, -294, -111], "600 K": [-752, -554, -356, -159], "900 K": [-786, -587, -389, -191]}, "seebeck_coefficient_with_scattering_by_density_of_states_microvolt_per_K": {"300 K": [-566, -369, -183, -60], "600 K": [-693, -495, -299, -124], "900 K": [-752, -554, -356, -169]}, "seebeck_coefficient_by_axis_microvolt_per_K": {"best conducting": {"300 K": [-690, -492, -298, -107], "600 K": [-744, -545, -347, -145], "900 K": [-774, -575, -377, -177]}, "second": {"300 K": [-672, -474, -282, -108], "600 K": [-754, -556, -358, -166], "900 K": [-790, -592, -393, -196]}, "third": {"300 K": [-687, -490, -298, -126], "600 K": [-774, -576, -378, -186], "900 K": [-811, -612, -414, -217]}}, "conductivity_over_relaxation_time_1e18_per_ohm_m_s": {"300 K": [0.01, 0.1, 0.98, 7.6], "600 K": [0.0062, 0.062, 0.61, 5.2], "900 K": [0.0045, 0.045, 0.45, 4.0]}, "conductivity_over_relaxation_time_by_axis_1e18_per_ohm_m_s": {"best conducting": {"300 K": [0.017, 0.17, 1.7, 13], "600 K": [0.01, 0.1, 1.0, 8.5], "900 K": [0.0072, 0.072, 0.71, 6.2]}, "second": {"300 K": [0.0082, 0.082, 0.77, 5.5], "600 K": [0.0048, 0.048, 0.47, 4.0], "900 K": [0.0036, 0.036, 0.35, 3.2]}, "third": {"300 K": [0.0052, 0.052, 0.49, 3.9], "600 K": [0.0035, 0.035, 0.34, 3.1], "900 K": [0.0029, 0.029, 0.28, 2.7]}}, "fermi_level_above_the_conduction_band_bottom_eV": {"300 K": [-0.13, -0.07, -0.01, 0.06], "600 K": [-0.34, -0.23, -0.1, 0.03], "900 K": [-0.57, -0.39, -0.21, -0.02]}, "conductivity_mass_in_electron_masses": {"300 K": [2.7, 2.8, 2.9, 3.7], "600 K": [4.5, 4.6, 4.6, 5.4], "900 K": [6.2, 6.2, 6.3, 7.1]}, "seebeck_mass_in_electron_masses": {"300 K": [4.4, 4.4, 4.5, 4.1], "600 K": [3.7, 3.7, 3.7, 3.3], "900 K": [3.2, 3.2, 3.2, 3.0]}, "highest_power_factor_over_relaxation_time_1e10_W_per_m_K2_s": {"300 K": 12, "600 K": 14, "900 K": 15}, "doping_at_that_power_factor_per_cm3": {"300 K": 4e+20, "600 K": 7e+20, "900 K": 1e+21}, "seebeck_coefficient_at_that_power_factor_microvolt_per_K": {"300 K": -177, "600 K": -195, "900 K": -194}, "gap_of_these_bands_eV": 7.0}, "ground_state": {"method": "r²SCAN", "program": "dft", "energy_above_hull_meV_per_atom": 48, "magnetic_order": "none"}, "notes_on_the_results": {"notes": ["HSE06's levels were calculated at every k-point. A rough fit to them, from r²SCAN's bands, served only to choose the first of those k-points.", "The bands have a gap of 7.00 eV, against a gap of 5.47 eV in r²SCAN with spin–orbit coupling. HSE06 places f bands only roughly, so these results would be unreliable if the narrow f bands of La lay near a band edge, which this calculation doesn't tell.", "Within 0.3 eV of their bottom, the conduction bands have minima at Γ (one valley), at the zone-boundary point k = (0, 0.5, 0.5) (one valley, 0.03 eV higher), at a point near k = (0.33, 0, 0.6) (2 valleys, 0.05 eV higher) and at a point near k = (−0.3, 0.1, 0.21) (2 valleys, 0.12 eV higher). Here k is in the reciprocal axes of the conventional cell. Valleys with a barrier of under 15 meV between them count as one. Where two bands cross, the interpolation can make the crossing look like a valley.", "The sums count the calculated bands' states within 1.2 eV of the band edges, with BoltzTraP2's limit on the Fermi function's argument (fd._FD_XMAX) set to 60. For the second set, our script finds the mean squared velocity at each energy in bins of 0.005 meV, on up to eight randomly shifted k-meshes.", "BoltzTraP2 interpolated the bands from 290 k-points that symmetry leaves distinct, and misses further points near the edges by about 2 meV. The crystal's lattice planes lie up to 8.5 Å apart, so each k-point near a band edge was put on a line of 12 across the zone, at right angles to those planes. As a check, the sums were repeated with lines of half as many, and with a Fourier series that is smoother from one line to the next, each time with other random shifts. That changes the given tables of Seebeck coefficients and conductivities by 4% or less, with a coefficient's size taken as at least 86 μV/K and at most 500."]}, "run_times": {"this_property": ["r²SCAN+SOC single point with band energies, 4 runs (32 atoms, 32 k-points): from 15 s (bands at 7 k-points) to 81 s (bands at 61 k-points) on 16 vCPUs, summing to 3.4 min.", "Gaussian-process model of a hybrid's correction to the bands, 5 runs: 1 to 4 s each on 4 vCPUs (Intel Xeon), summing to 12 s.", "HSE06+SOC single point with band energies, 4 runs (32 atoms, 12 k-points, light settings): from 1.8 min (bands at 12 k-points) to 4.1 min (bands at 18 k-points) on 32 vCPUs (Intel Xeon), summing to 11 min.", "HSE06+SOC single point with band energies, 5 runs (32 atoms, 12 k-points, light settings): from 17 min (bands at 52 k-points) to 31 min (bands at 74 k-points) on 32 vCPUs (Intel Xeon), summing to 1.9 h.", "BoltzTraP2, band interpolation and Boltzmann transport, 3 runs (32 atoms, 27 bands): from 44 s (146 irreducible k-points) to 45 s (290 irreducible k-points) on 4 vCPUs (AMD EPYC), summing to 2.2 min.", "BoltzTraP2, band interpolation and search for valleys (32 atoms, 27 bands, 68 irreducible k-points): 2 s on 4 vCPUs (AMD EPYC).", "Together these used 66 vCPU-hours."]}}